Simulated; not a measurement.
{"formula": "NaYbSiO4", "space_group": "Pnma", "property": "magnetic ground state among collinear orders", "method": {"name": "r²SCAN", "program": "dft", "known_error": "On compounds of Ce, Yb and the actinides in our tests, it told rightly whether a magnet has a net moment or is an antiferromagnet in 29 of 41, and gave moments to 30 of 43 that have no magnetic order."}, "notes": ["The moments are spins alone, and a site's is that within a sphere whose radius is about 0.4 of its atom's shortest bond.", "The values with spin–orbit coupling rest on a further run, with no atom moved and the spins started along c. All the others leave it out.", "r²SCAN binds trivalent Yb too weakly, by about 0.6 eV for each Yb atom beyond its usual error, and divalent YbCl₂ by 0.4, in our tests against measurement. It also puts Yb's filled 4f levels too high, which narrows the gap of a compound of divalent Yb or closes it.", "Beside the open 4f shell of trivalent Ce, Eu or Yb, the gap in r²SCAN usually opens at the 4f levels, and was 4 to 8 times too narrow in our tests on five oxides.", "With spin–orbit coupling a gap in r²SCAN is usually too narrow, so it needn't be nearer the real one than the gap without."], "caution": "Some of these results are doubtful; see the notes after them.", "structure": {"cell": {"a": 11.03, "b": 6.342, "c": 5.085}, "sites": [["Na", "4a", 0, 0, 0], ["Yb", "4c", 0.2206, 0.25, 0.4992], ["Si", "4c", 0.4006, 0.25, 0.9401], ["O", "4c", 0.0395, 0.25, 0.6655], ["O", "4c", 0.3877, 0.25, 0.2554], ["O", "8d", 0.1714, 0.5501, 0.2984]], "relaxed_in": "r²SCAN", "starting_structure": "a calculated one from the Materials Project"}, "values": {"magnetic_order": "ferromagnetic", "kind_of_order_is_decided_in_this_method": false, "net_moment_μB_per_formula_unit": 1.0, "magnetisation_T": 0.13, "site_moments_μB": {"Yb": 0.95}, "with_spin_orbit": {"sizes_of_spin_moments_μB": {"Yb": 0.87}, "net_spin_moment_μB_per_formula_unit": 0.92}, "without_it_on_the_same_k_points": {"sizes_of_spin_moments_μB": {"Yb": 0.95}, "net_spin_moment_μB_per_formula_unit": 1.0}, "list_of_orders": [{"order": "parallel spins", "energy_meV_per_magnetic_atom": 0}, {"order": "spins opposed in none of the Yb–Yb pairs at 4.12 Å, all at 5.81 Å and all at 6.07 Å", "energy_meV_per_magnetic_atom": 0.1}, {"order": "spins opposed in all of the Yb–Yb pairs at 4.12 Å, none at 5.81 Å and all at 6.07 Å", "energy_meV_per_magnetic_atom": 0.7}, {"order": "spins opposed in all of the Yb–Yb pairs at 4.12 Å, all at 5.81 Å and none at 6.07 Å", "energy_meV_per_magnetic_atom": 0.9}]}, "ground_state": {"method": "r²SCAN", "program": "dft", "energy_above_hull_meV_per_atom": 0}, "notes_on_the_results": {"notes": ["By their coarse meshes of k-points, the list's energies can be several meV off.", "Learned potentials relaxed some other structures of this formula and put them higher, and DFT didn't calculate them, so one may still be lower.", "The magnetic order is undecided, since the lowest states are too close to rank with confidence. One of them has opposed spins and no net moment, and the values are for another.", "No state is clearly lower than this one, of those found from 16 collinear starts. The list's distances and energies, per Yb, are from rougher runs with fewer k-points, on the structure relaxed from parallel spins. With the two compared states relaxed and with the full k-points, the best other state (spins opposed in half of the pairs at 4.12 Å, half at 5.81 Å and none at 6.07 Å) lies 0.1 meV per Yb lower. That is so slight that parallel spins are shown by convention. The gap depends on the order: in r²SCAN and on the same k-points, another state, with opposed spins and no net moment, has a gap that is 0.15 eV wider. The list leaves out further states, from +2.0 up."]}}